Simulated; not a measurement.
{"material": "amorphous Ge₃₄Te₃₅Se₃₁", "nominal_atomic_percent": {"Ge": 34.0, "Se": 31.0, "Te": 35.0}, "how_its_cells_were_made": "A learned potential (a NEP) cooled 6 melts of about 100 atoms (starting temperature 1200 K) at 0.7 K/ps, under 0.3 GPa, and another, PET-MAD, annealed them. VASP, in r²SCAN+rVV10 without spin, then relaxed each glass's atoms and volume at 0 K. The melts were cooled under a load, which was chosen to bring six trial glasses near their measured densities. So fast a quench leaves more disorder than a real glass has, and the composition may really crystallise or unmix.", "cell": "Number 2 of 6. One cell's values scatter about the glass's.", "atoms_in_the_cell": {"Ge": 34, "Se": 31, "Te": 35}, "structure": {"method": "A learned potential's quench, last relaxed in r²SCAN+rVV10 by our DFT code.", "cubic_cell_side_angstrom": 14.723, "positions_angstrom": {"Ge": [[10.58, 7.35, 2.53], [2.72, 5.03, 2.33], [3.04, 12.13, 1.51], [13.67, 7.47, 5.33], [6.15, 7.66, 1.2], [10.74, 1.71, 4.35], [9.54, 6.42, 10.73], [4.44, 9.65, 9.41], [12.07, 12.35, 11.17], [1.51, 3.93, 11.61], [10.1, 13.18, 6.05], [14.2, 9.16, 11.48], [6.14, 13.02, 5.67], [7.66, 4.47, 8.47], [2.41, 7.77, 3.99], [13.97, 0.54, 4.51], [4.74, 13.46, 12.88], [0.59, 2.13, 8.21], [12.99, 11.06, 5.62], [2.25, 7.46, 11.8], [1.61, 2.32, 0.89], [8.76, 4.57, 0.61], [5.38, 9.77, 4.02], [5.86, 6.93, 10.24], [11.59, 4.75, 5.82], [14.23, 12.19, 2.79], [6.75, 1.9, 13.3], [13.7, 2.99, 13.55], [11.15, 8.85, 13.61], [7.73, 1.49, 6.72], [13.04, 0.95, 10.05], [8.35, 12.61, 12.8], [4.48, 12.7, 9.08], [10.11, 0.34, 14.38]], "Se": [[2.65, 11.19, 9.46], [11.29, 7.28, 4.88], [7.76, 7.98, 11.17], [9.23, 6.22, 8.33], [14.07, 4.76, 11.83], [12.46, 10.5, 3.43], [12.31, 3.35, 3.79], [7.92, 13.8, 7.25], [8.9, 2.42, 8.55], [6.2, 11.57, 12.83], [11.07, 11.27, 7.04], [5.39, 0.24, 14.54], [3.1, 5.39, 12.66], [14.67, 12.76, 5.33], [12.26, 1.44, 12.21], [13.86, 5.51, 6.57], [13.95, 11.27, 10.23], [8.42, 2.2, 4.54], [4.52, 8.46, 11.65], [6.27, 11.15, 9.18], [0.11, 7.71, 3.28], [7.0, 10.83, 5.45], [9.03, 12.9, 0.31], [13.05, 2.84, 8.59], [11.43, 13.99, 9.54], [1.26, 10.64, 2.0], [4.13, 13.54, 6.86], [1.12, 8.82, 13.31], [0.53, 0.2, 9.65], [9.18, 5.43, 2.81], [14.06, 9.28, 6.83]], "Te": [[9.43, 9.65, 2.06], [6.59, 7.47, 3.88], [0.33, 4.52, 1.43], [5.95, 4.38, 10.49], [5.89, 14.3, 3.46], [6.14, 4.71, 6.37], [11.91, 7.67, 11.3], [12.74, 13.34, 13.47], [5.32, 10.78, 1.6], [4.57, 0.05, 10.61], [12.45, 7.21, 0.76], [1.4, 1.72, 5.8], [3.15, 14.21, 3.16], [10.88, 4.92, 13.79], [8.53, 8.66, 14.42], [12.97, 10.67, 14.39], [8.57, 0.29, 11.91], [2.37, 3.77, 9.13], [9.42, 3.93, 11.67], [8.12, 2.05, 0.95], [4.05, 2.98, 1.54], [3.31, 7.53, 1.46], [0.98, 7.79, 9.63], [4.84, 7.59, 7.88], [2.52, 12.41, 13.67], [2.87, 5.4, 4.92], [5.2, 2.14, 6.84], [9.85, 10.98, 11.35], [3.12, 9.86, 5.36], [6.41, 5.34, 14.56], [11.2, 14.49, 2.63], [9.21, 12.87, 3.64], [1.48, 1.68, 13.0], [0.23, 0.21, 1.74], [11.55, 0.54, 6.55]]}}, "density": {"method": "The volume that VASP's r²SCAN+rVV10 gave after the learned potential's quench.", "known_error": "It was about 4% under the measured density in 32 chalcogenide glasses and films.", "g_per_cm3": 4.88}, "thermal_conductivity": {"method": "Calculated by the harmonic theory of Allen and Feldman, in r²SCAN+rVV10 without spin, by our plane-wave PAW DFT code. That relaxed the cell's atoms again at its volume, to 0.003 eV/Å, and found its force constants by perturbation theory, at 300 eV and Γ. They were interpolated to 4×4×4 wavevectors, with the long-ranged forces of the Born charges. A mode's diffusivity sums its couplings to the others by the heat flux, and we gave that sum's delta function a Gaussian's standard deviation of 0.34 meV, which is four spacings of the lower half of the modes. The modes have Bose–Einstein statistics, and the structure is frozen at every temperature. Anharmonicity, the long free paths of sound waves, any electrons' heat and a film's interfaces are left out.", "known_error": "It usually reads low, and it failed its check on changes. For about 35 chalcogenide glasses and films at room temperature, it gave a median of about 0.75 of the measured value, and 0.6 to 1.15 for eight in ten. Most bulk selenides read about 0.7, as did Ge₂Sb₂Te₅, the best-measured film, while one laboratory's films and two Te-rich glasses mostly read high. It followed the changes among bulk Ge–Ga–Se glasses, but among like tellurides it did worse than assuming none. Other temperatures are unchecked, and many such glasses soften or crystallise below 600 K.", "at_300_k_w_per_m_k": 0.14, "along_x_y_and_z_at_300_k_w_per_m_k": [0.135, 0.169, 0.116], "by_temperature_w_per_m_k": {"100 K": 0.129, "150 K": 0.135, "200 K": 0.138, "250 K": 0.139, "300 K": 0.14, "400 K": 0.141, "500 K": 0.141, "600 K": 0.141}}, "dielectric_response": {"method": "Perturbation theory in r²SCAN+rVV10 by our DFT code, on one shifted k-point, with the ions' part from the harmonic modes at Γ. One soft mode can dominate that part in a cell.", "known_error": "These weren't checked against measurements, and defect levels in a quenched cell's gap can inflate them. In 99 chalcogenide cells the electronic constant was a median 6% above that of a method in VASP, and the static one 9%. In this cell, the program warned that the k-points may be too few for this response.", "electronic_dielectric_constant": 11.7, "static_dielectric_constant": 18.8, "mean_born_charges_e": {"Ge": 2.35, "Se": -1.8, "Te": -0.69}}, "run_times": ["r²SCAN+rVV10 relaxation, perturbation theory with a field and Allen–Feldman sums in our DFT code (100 atoms): 1,190 s on 16 vCPUs (AMD EPYC)."]}